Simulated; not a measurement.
{"formula": "BaZn2As2", "space_group": "Pnma", "property": "point defect", "of": {"defect": "Al on Zn's site", "site": ["Zn", "4c", 0.048, 0.25, 0.6172]}, "method": {"name": "HSE06 supercell at one k-point, with the atoms held where r²SCAN left them after a search in PBEsol, and corrected for its size", "program": "VASP 6.6.1, with our DFT code for the band gap and the permittivities, and pydefect 0.10.1 for the correction", "known_error": "Twenty donors' levels were 0.13 eV from measured ones on average, but the eight deeper than 0.1 eV were 0.3 off and the worst 1.2."}, "notes": ["Only the nearest neighbours are listed, so longer bonds may be left out.", "A shallow level's depth isn't the hybrid's own, since the model takes its mass and permittivity from the study in r²SCAN."], "caution": "Some of these results are doubtful; see the notes after them.", "values": {"host_band_gap_eV": 0.78, "stable_charges": [1, 0], "further_charges_may_be_stable": true, "transition_levels": [{"charges": "+1/0", "above_valence_band_eV": 0.78, "below_conduction_band_eV": 0.0, "kind": "shallow donor"}]}, "structure": {"cell": {"a": 10.032, "b": 4.246, "c": 10.874}, "sites": [["Ba", "4c", 0.247, 0.25, 0.3262], ["Zn", "4c", 0.048, 0.25, 0.6172], ["Zn", "4c", 0.099, 0.25, 0.0505], ["As", "4c", 0.3504, 0.25, 0.0399], ["As", "4c", 0.4788, 0.25, 0.6595]], "relaxed_in": "r²SCAN", "starting_structure": "a measured one from the Crystallography Open Database"}, "ground_state": {"method": "r²SCAN", "program": "our DFT code", "energy_above_hull_meV_per_atom": 0, "magnetic_order": "none"}, "notes_on_the_results": {"notes": ["Charges from +1 to −1 were calculated, in a supercell of 60 atoms whose images lie 10.0 Å apart. There, at one mean-value k-point, away from Γ, VASP relaxed eleven defect structures with PBEsol, and then, with r²SCAN, the best at each charge that the defect held. A relaxation stops, often at its first step in the second functional, once it is predicted to gain under 4 meV more in the first or 8 meV in the second, and that gain is counted. One that runs out of steps may have up to 50 meV left. The size correction (after Kumagai and Oba) uses a static permittivity of 19 to 24 by axis, from our DFT code's perturbation theory with r²SCAN. That functional gives this crystal a direct gap of only 0.54 eV, so the permittivity is a rough one, from a coarse k-mesh that avoids the points of high symmetry. Of two sites it is on the one that is lowest at a charge of +1, by 0.04 eV in PBEsol. Its other charges were started only there, and on another site its levels may differ.", "VASP then ran HSE06 on two of the defect's structures and on the perfect cell, with the atoms held. Those are the states that were stable in r²SCAN or might become so, and the hybrid hasn't tested any other charge. The valence-band top is the perfect cell's highest level, moved by r²SCAN's step from its k-point to the true top, and the gap of 0.8 eV is HSE06's by our DFT code.", "As the Fermi level rises through the gap, the defect's charge goes from +1 to 0. (+1/0) is shallow: no deeper state of its electron was found, and a hydrogen-like model with a calculated band mass of 0.34 free-electron masses binds it by under 0.01 eV. No negative state was found to be stable in the gap.", "Counting from the valence-band top, the study from r²SCAN's energies, in the same gap, has (+1/0) shallow, under 0.01 eV from the conduction-band bottom by a hydrogen-like model.", "At a charge of +1, it has 4 As at 2.47 to 2.52 Å, where Zn had 4 As at 2.50 to 2.62 Å.", "In HSE06 some of the charge is in a band at a charge of 0, so that state is left out.", "At a charge of −1 the extra electrons spread widely from each of the search's usual starting structures that settled in PBEsol, whose conduction band lies too low. So four distorted starting structures were relaxed again at a k-point where that band lies 0.58 eV higher. None gave a settled structure with those electrons localised in the gap. A DX centre isn't ruled out.", "These further numbers aren't settled. A state at a charge of 0 isn't counted, since some of the charge is in a band. If it is counted, then by HSE06's own states, at +1 and 0, (+1/0) lies 0.35 eV inside the conduction band. The energy of so spread an electron depends on the cell. At its one k-point, the perfect crystal's lowest empty level lies 0.57 eV above the conduction-band bottom, and the electron gains up to 0.09 eV by exchange with itself.", "The remaining notes are on the crystal's structure and ground state.", "Learned potentials relaxed some other structures of this formula and put them higher, and DFT didn't calculate them, so one may still be lower.", "At its size, the gap in r²SCAN is typically 20 to 40% too narrow, by our tests, and can be under half the real one."]}, "run_times": {"this_property": ["Our DFT code, r²SCAN single point (20 atoms, 24 k-points): 17 s on 4 vCPUs (Intel Xeon 6975P-C).", "Our DFT code, HSE06 single point (20 atoms, 32 k-points): 1.8 min on 32 vCPUs (AMD EPYC).", "Our DFT code, r²SCAN single point with band energies (20 atoms, 63 k-points, bands at 4 k-points): 18 s on 4 vCPUs (AMD EPYC 9R45).", "Our DFT code, r²SCAN DFPT permittivity and Born charges with their ground state (20 atoms, 20 k-points): 46 s on one H100 GPU.", "Our DFT code, r²SCAN DFPT Γ-point phonons with their ground state (20 atoms, 20 k-points): 24 min on 16 vCPUs (AMD EPYC).", "pydefect, finite-size charge corrections, 11 runs: 2 to 3 s each on 4 vCPUs, summing to 25 s.", "Its runs, timed or not, include those on the perfect crystal, and the semilocal search for the defect's structures."]}}